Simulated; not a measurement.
{"formula": "Y5Ge6", "space_group": "Cmmm", "property": "optical response and colour of a metal", "method": {"name": "r²SCAN", "program": "dft", "known_error": "In our tests on 21 metals, its reflectance near 633 nm missed the measured one by 4 percentage points in the median, but by 19 to 28 in copper, TiN and AuAl₂, and in an earlier test by 38 in VN."}, "notes": ["The spectrum is that of independent particles, without local fields or spin–orbit coupling. The free electrons' damping isn't calculated, but taken as 0.1 eV. The transitions between bands are smeared by 0.1 eV, and their lifetimes, which would smooth peaks and dips, are left out.", "A reflectance is a flat surface's at normal incidence, and the colour is that of its mirror reflection in daylight. They and ε are means over polarisations. The film is free-standing and has that mean ε, and the sunlight is AM1.5G. The sphere is far smaller than the wavelength, and a value for a range is a mean over photon energy. The dip is the lowest clear local minimum from 390 to 750 nm, and its place is only rough.", "The lowest plasmon is taken as the first energy at which ε₁ rises through zero with an ε₂ under 2, or under 5 if that zero is sharp. The strongest peak of energy loss can lie far higher. Over 8 eV ε₁ often grazes zero, so the plasmon can be many eV wide, and another zero could have counted. Its energy hasn't been tested against measurement."], "values": {"unscreened_plasma_energy_of_free_electrons_eV": 3.26, "least_unscreened_plasma_energy_over_polarisations_eV": 1.93, "polarisation_of_plasmon_and_onset": "along a", "lowest_plasmon_eV": 15.2, "interband_onset_eV": null, "reflectance_percent": {"450 nm": 47, "550 nm": 45, "633 nm": 46, "650 nm": 47}, "permittivity_at_633_nm": {"ε1": 3.0, "ε2": 15}, "dip_in_reflectance": {"wavelength_nm": 500, "reflectance_percent": 44}, "interband_ε2": {"0.5 eV": 48, "0.75 eV": 30, "1 eV": 27, "1.25 eV": 26, "1.5 eV": 22, "2 eV": 15, "3 eV": 16, "5 eV": 8.7}, "colour_CIELAB": {"L*": 73, "a*": 2, "b*": -2, "C*": 3}, "sunlight_absorbed_by_an_opaque_piece_percent": 48, "daylight_through_a_10_nm_film_percent": 29, "width_of_hyperbolic_range_eV": 0.0, "absorption_of_a_small_sphere_in_water_um2_per_um3": {"400 to 700 nm": 14, "700 to 1350 nm": 5.8}, "mean_interband_ε2_from_800_to_2500_nm": 29}, "structure": {"cell": {"a": 3.971, "b": 29.012, "c": 4.262}, "sites": [["Y", "2a", 0, 0, 0], ["Y", "4i", 0, 0.3856, 0], ["Y", "4j", 0, 0.1992, 0.5], ["Ge", "4i", 0, 0.2813, 0], ["Ge", "4j", 0, 0.0996, 0.5], ["Ge", "4j", 0, 0.4581, 0.5]], "relaxed_in": "r²SCAN", "starting_structure": "a calculated one from the Alexandria database"}, "ground_state": {"method": "r²SCAN", "program": "dft", "energy_above_hull_meV_per_atom": 45, "magnetic_order": "none"}, "notes_on_the_results": {"notes": ["The free electrons' plasma energy is 3.26 eV (4.7 along a, 2.5 along b and 1.9 along c). The plasmon is given for light polarised along a, where the crystal conducts best. That polarisation's ε₁ first rises through zero at 1.54 eV, but with an ε₂ of 19 that is too damped to count as a plasmon. The lowest zero that is sharp, or has little loss, is the plasmon at 15.20 eV.", "For light polarised along a, the ε₂ of the transitions between bands is already over 1 at 0.3 eV, the lowest energy that is looked at, so no onset is given. A clear window, in which it stays under 1 just above the plasmon, is looked for only where the plasmon lies under 5 eV.", "At 633 nm, depending on the polarisation, it reflects 48% along a, 48% along b and 42% along c, a contrast of 6 points.", "The absorption of a small sphere of it in water has no strong, clear peak between 0.5 and 5 eV, but rises to 59 μm² per μm³ by 5 eV. The sphere's plasmon needs ε₁ near −3.5 and a small ε₂.", "From 2.72 eV to 4.36 eV, ε₁ is negative for one polarisation and positive for another, and that is the widest of several such stretches. But to count as hyperbolic it has to be larger in size than ε₂ in both, and no such range is 0.05 eV wide. Within that stretch it comes nearest at 3.52 eV, where ε is −2.7 + 12i along a, −2.4 + 16i along b and 4.3 + 13i along c."]}, "run_times": {"this_property": ["r²SCAN single point with independent-particle optics (11 atoms, 432 k-points, 95 empty bands): 8.1 min on 16 vCPUs (AMD EPYC)."]}}